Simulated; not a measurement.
{"formula": "Nb2Ru3Ge2", "space_group": "R3m", "property": "Seebeck coefficient against doping and temperature", "of": {"carriers": "holes"}, "method": {"name": "Boltzmann equation at a constant relaxation time, on HSE06's bands with spin–orbit coupling, as our own script fitted them to its levels and r²SCAN's", "program": "The DFT code and BoltzTraP2 26.3.1", "known_error": "In our tests on 16 doped crystals with gaps under 1 eV in r²SCAN, it missed 66 measured coefficients by 20 μV/K in the median, and nine in ten by under 70."}, "notes": ["BoltzTraP2 interpolated the bands from 230 k-points that symmetry leaves distinct, and misses further points near the edges by about 2 meV.", "In an intermetallic compound of a transition metal, HSE06 can make the gap far too wide.", "Each mass is that of one parabolic band with as many holes and the same conductivity or Seebeck coefficient. Those are of the holes alone, and count the undoped crystal's own among them.", "The values without an axis are for grains of all orientations side by side.", "While one sign of carrier conducts, the coefficient depends on how the relaxation time changes with energy, and not on its length. The second set of values has scattering in proportion to the density of states, which in doped crystals missed measurements by more, nearly always falling short, and sometimes had the wrong sign.", "Doping only moves the Fermi level in the static crystal's bands, which is crude at 10²¹ per cm³. Phonon drag and polarons are left out, and whether the crystal can be so doped or so heated isn't calculated.", "The remaining notes are on the crystal's structure and ground state.", "In an intermetallic compound, boride, carbide or silicide of a transition metal, the gap in r²SCAN can be too wide as well as too narrow."], "caution": "Some of these results are doubtful; see the notes after them.", "values": {"net_doping_per_cm3": [1e+18, 1e+19, 1e+20, 1e+21], "seebeck_coefficient_microvolt_per_K": {"300 K": [541, 345, 168, 48], "600 K": [617, 445, 254, 98], "900 K": [-11, 440, 311, 143]}, "seebeck_coefficient_with_scattering_by_density_of_states_microvolt_per_K": {"300 K": [463, 270, 109, 22], "600 K": [499, 374, 189, 50], "900 K": [-290, 259, 238, 75]}, "seebeck_coefficient_by_axis_microvolt_per_K": {"a": {"300 K": [538, 342, 164, 45], "600 K": [620, 440, 248, 93], "900 K": [95, 452, 304, 136]}, "c": {"300 K": [585, 389, 209, 62], "600 K": [591, 491, 296, 125], "900 K": [-295, 365, 354, 176]}}, "conductivity_over_relaxation_time_1e18_per_ohm_m_s": {"300 K": [0.042, 0.42, 4.2, 35], "600 K": [0.041, 0.4, 3.9, 34], "900 K": [0.18, 0.39, 3.5, 31]}, "conductivity_over_relaxation_time_by_axis_1e18_per_ohm_m_s": {"a": {"300 K": [0.059, 0.59, 5.7, 45], "600 K": [0.054, 0.53, 5.2, 43], "900 K": [0.19, 0.5, 4.6, 39]}, "c": {"300 K": [0.009, 0.091, 1.1, 15], "600 K": [0.013, 0.12, 1.3, 15], "900 K": [0.14, 0.17, 1.4, 15]}}, "undoped_seebeck_coefficient_microvolt_per_K": {"600 K": -224, "900 K": -152}, "undoped_seebeck_coefficient_with_scattering_by_density_of_states_microvolt_per_K": {"600 K": -493, "900 K": -350}, "undoped_seebeck_coefficient_by_axis_microvolt_per_K": {"a": {"600 K": -77, "900 K": -52}, "c": {"600 K": -561, "900 K": -374}}, "undoped_conductivity_over_relaxation_time_1e18_per_ohm_m_s": {"600 K": 0.011, "900 K": 0.19}, "undoped_conductivity_over_relaxation_time_by_axis_1e18_per_ohm_m_s": {"a": {"600 K": 0.011, "900 K": 0.19}, "c": {"600 K": 0.0099, "900 K": 0.17}}, "undoped_carriers_of_each_sign_per_cm3": {"600 K": 8.9e+16, "900 K": 1.7e+18}, "fermi_level_below_the_valence_band_top_eV": {"300 K": [-0.09, -0.03, 0.05, 0.22], "600 K": [-0.25, -0.13, 0.0, 0.2], "900 K": [-0.37, -0.25, -0.06, 0.17]}, "conductivity_mass_in_electron_masses": {"300 K": [0.67, 0.67, 0.68, 0.8], "600 K": [0.71, 0.71, 0.72, 0.84], "900 K": [0.78, 0.78, 0.8, 0.9]}, "seebeck_mass_in_electron_masses": {"300 K": [1.4, 1.5, 1.6, 1.6], "600 K": [1.6, 1.6, 1.6, 1.7], "900 K": [1.7, 1.7, 1.7, 1.9]}, "highest_power_factor_over_relaxation_time_1e10_W_per_m_K2_s": {"300 K": 13, "600 K": 34, "900 K": 64}, "doping_at_that_power_factor_per_cm3": {"300 K": 2e+20, "600 K": 5e+20, "900 K": 1e+21}, "seebeck_coefficient_at_that_power_factor_microvolt_per_K": {"300 K": 118, "600 K": 138, "900 K": 143}, "gap_of_these_bands_eV": 0.69}, "structure": {"cell": {"a": 4.29, "c": 20.887}, "sites": [["Nb", "3a", 0, 0, 0], ["Nb", "3a", 0, 0, 0.4899], ["Ru", "3a", 0, 0, 0.1223], ["Ru", "3a", 0, 0, 0.6185], ["Ru", "3a", 0, 0, 0.8713], ["Ge", "3a", 0, 0, 0.2527], ["Ge", "3a", 0, 0, 0.7411]], "relaxed_in": "r²SCAN", "starting_structure": "a calculated one from the Open Quantum Materials Database"}, "ground_state": {"method": "r²SCAN", "program": "dft", "energy_above_hull_meV_per_atom": 0, "magnetic_order": "none"}, "notes_on_the_results": {"notes": ["The bands are r²SCAN's, corrected by a fit to HSE06's own levels at 47 k-points. Near the edges the fit misses a point that is left out of it by about 6 meV, on average.", "The bands have a gap of 0.69 eV, against a gap of 0.25 eV in r²SCAN with spin–orbit coupling. HSE06 was made self-consistent on a thin k-mesh, which can widen a narrow gap by about 0.05 eV.", "Within 0.3 eV of their top, the valence bands have maxima at Γ (one valley), at Γ (one valley, 0.03 eV lower) and at Γ (one valley, 0.09 eV lower).", "The undoped crystal's own electrons and holes change the coefficient by 10 μV/K or more up to 10¹⁸ per cm³ at 600 K and up to 10¹⁹ at 900 K, and the second set's often at heavier doping and lower temperature too. Those values, of which some even have their sign reversed, hang on the gap, and on giving electrons and holes the same relaxation time.", "The undoped values hang on the gap, and the coefficient above all on the assumption that electrons and holes have the same relaxation time. At 600 K they hold only for a perfect crystal, since a real one's defects can outnumber so few carriers. At 300 K the gap is too wide for the sums to give them.", "The highest power factor is sought among the dopings of 10¹⁷ to 10²¹ per cm³ that give the coefficient the carriers' own sign, and leave the Fermi level within 0.5 eV of the gap. At 900 K it is still rising at one of those limits."]}, "run_times": {"this_property": ["r²SCAN+SOC single point with band energies, 3 runs (7 atoms, 196 k-points): from 23 s (bands at 48 k-points) to 45 s (bands at 110 k-points) on 16 vCPUs (Intel Xeon), summing to 97 s.", "r²SCAN+SOC single point with band energies, 3 runs (7 atoms, 196 k-points): from 33 s (bands at 5 k-points) to 49 s (bands at 16 k-points) on 4 vCPUs (Intel Xeon), summing to 2.1 min.", "Gaussian-process model of a hybrid's correction to the bands, 3 runs: 1 to 2 s each on 4 vCPUs (AMD EPYC), summing to 5 s.", "HSE06+SOC single point with band energies, 2 runs (7 atoms, 32 k-points, light settings): 2.2 min (bands at 22 k-points) and 2.6 min (bands at 17 k-points) on 16 vCPUs (Intel Xeon).", "BoltzTraP2, band interpolation and Boltzmann transport (7 atoms, 14 bands, 230 irreducible k-points): 6 s on 4 vCPUs (AMD EPYC).", "BoltzTraP2, band interpolation and search for valleys (7 atoms, 14 bands, 230 irreducible k-points): 3 s on 4 vCPUs (AMD EPYC).", "Together these used 1.9 vCPU-hours."]}}